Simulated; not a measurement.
{"formula": "BaZn(CO3)F2", "space_group": "P6_3/m", "property": "point defect", "of": {"defect": "K on Ba's site"}, "method": {"name": "DD-RSH-CAM supercell at one k-point, with the atoms held where r²SCAN left them after a search in PBEsol, and corrected for its size", "program": "VASP 6.6.1, with our DFT code for the band gap and the permittivities, and pydefect 0.10.1 for the correction", "known_error": "Four deep acceptors' levels were 0.4 to 1.2 eV deeper than measured."}, "notes": ["Charges from +1 to −1 were calculated, in a supercell of 64 atoms whose images lie 9.7 Å apart. There, at one mean-value k-point, away from Γ, VASP relaxed eight defect structures with PBEsol, and then, with r²SCAN, the best at each charge that the defect held. A relaxation stops, often at its first step in the second functional, once it is predicted to gain under 4 meV more in the first or 8 meV in the second, and that gain is counted. One that runs out of steps may have up to 50 meV left. The size correction (after Kumagai and Oba) uses a static permittivity of 7.8 to 11.6 by axis.", "Only the nearest neighbours are listed, so longer bonds may be left out.", "In our tests on nine oxides of Zn, Cd or main-group metals, DD-RSH-CAM's gap was always wider than the measured one, by 0.7 eV on average. So this gap may be too wide, and levels may lie nearer one edge or both than is given.", "The remaining notes are on the crystal's structure and ground state.", "The gap in r²SCAN is typically 20 to 30% too narrow, by our tests."], "caution": "Some of these results are doubtful; see the notes after them.", "values": {"host_band_gap_eV": 9.88, "stable_charges": [0, -1], "further_charges_may_be_stable": true, "transition_levels": [{"charges": "0/-1", "above_valence_band_eV": 2.11, "below_conduction_band_eV": 7.77}]}, "structure": {"cell": {"a": 4.853, "c": 9.812}, "sites": [["Ba", "2b", 0, 0, 0], ["Zn", "2c", "1/3", "2/3", 0.25], ["C", "2d", "2/3", "1/3", 0.25], ["O", "6h", 0.3777, 0.1036, 0.25], ["F", "4f", "1/3", "2/3", 0.0456]], "relaxed_in": "r²SCAN", "starting_structure": "a measured one from the Crystallography Open Database"}, "ground_state": {"method": "r²SCAN", "program": "our DFT code", "energy_above_hull_meV_per_atom": 0, "magnetic_order": "none"}, "notes_on_the_results": {"notes": ["VASP then ran DD-RSH-CAM on two of the defect's structures and on the perfect cell, with the atoms held. Those are the states that were stable in r²SCAN or might become so, and the hybrid hasn't tested any other charge. The valence-band top is the perfect cell's highest level, moved by r²SCAN's step from its k-point to the true top, and the gap of 9.9 eV is DD-RSH-CAM's by our DFT code. DD-RSH-CAM's share of exact exchange falls from 100% at short range to 36% at long range, which is the inverse of the crystal's electronic permittivity, and is half way between at 0.3 Å.", "As the Fermi level rises through the gap, the defect's charge goes from 0 to −1. (0/−1) lies 2.11 eV above the valence-band top and 7.77 eV below the conduction-band bottom. No positive state was found to be stable in the gap (but no starting structure put a second hole into the first one's distortion).", "Counting from the valence-band top, the study from r²SCAN's energies, in HSE06's gap of 7.1 eV, has (0/−1) at 1.39 eV. That puts (0/−1) 5.76 eV below HSE06's conduction-band bottom. That study's energy at a charge of 0 isn't plain r²SCAN's, whose self-interaction tends to spread a carrier. The trapped hole's energy is taken from its orbital, as calculated in the same structure without that carrier.", "At a charge of −1, it has 6 F at 2.94 Å and 6 O at 2.99 Å, where Ba had 6 F at 2.84 Å and 6 O at 2.95 Å. At a charge of 0, with one unpaired electron and 61% of the atoms' spin on one O, it has 6 F at 2.89 to 3.00 Å and 6 O at 2.92 to 3.03 Å, where Ba had 6 F at 2.84 Å and 6 O at 2.95 Å.", "At a charge of 0, DD-RSH-CAM leaves a force of 3.7 eV/Å, net of any in the perfect cell, on an atom, so that state might gain up to some tenths of an eV by relaxing. With self-interaction taken out, the study in r²SCAN traps a hole 1.39 eV from the valence-band top, at a charge of 0. Methods can differ by half an eV or more on such a carrier, even on one structure."]}, "run_times": {"this_property": ["Our DFT code, r²SCAN DFPT permittivity and Born charges with their ground state (16 atoms, 75 k-points, further k-points of its own for the field's response): 8 s on 16 vCPUs (AMD EPYC).", "Our DFT code, RPA@r²SCAN dielectric matrix at one q-point with its ground state (16 atoms, 4 k-points, 835 empty bands, 150 eV screening cutoff): 12 s on 16 vCPUs (AMD EPYC).", "Our DFT code, DD-RSH-CAM single point (16 atoms, 32 k-points): 29 s on 16 vCPUs (AMD EPYC).", "Our DFT code, DD-RSH-CAM's screened stand-in single point with band energies (16 atoms, 32 k-points, bands at 1 k-point): 31 s on 16 vCPUs (AMD EPYC).", "Our DFT code, r²SCAN single point (16 atoms, 75 k-points): 8 s on 4 vCPUs (AMD EPYC).", "Our DFT code, HSE06 single point with band energies (16 atoms, 32 k-points, bands at 1 k-point): 26 s on 16 vCPUs (AMD EPYC).", "Our DFT code, r²SCAN single point with band energies (16 atoms, 108 k-points, bands at 4 k-points): 12 s on 4 vCPUs (AMD EPYC).", "Our DFT code, r²SCAN DFPT Γ-point phonons, permittivity and Born charges with their ground state (16 atoms, 75 k-points, further k-points of its own for the field's response): 21 s on 16 vCPUs (AMD EPYC).", "pydefect, finite-size charge corrections, 15 runs: 2 to 3 s each on 4 vCPUs (AMD EPYC), summing to 34 s.", "Its runs, timed or not, include those on the perfect crystal, and the semilocal search for the defect's structures."]}}